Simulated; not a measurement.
{"formula": "Ce3Tl5", "space_group": "Cmcm", "property": "surface energy and work function", "of": {"face": "(1 1 1)", "termination": "Ce, with Ce at 0.43 Å and 3 Tl at 0.68 Å beneath it as cut"}, "method": {"name": "r²SCAN on a slab", "program": "dft", "known_error": "In our r²SCAN tests on four faces of Fe and Ni, work functions were 0.25 to 1.0 eV too low, and Fe's mean surface energy matched measurement; other magnets' are untested."}, "notes": ["The slab was started in the crystal's magnetic order, and no other was tried at the face.", "Its f electrons can settle in other orbitals than the crystal's, which isn't checked directly. In our tests that moved a metal's surface energy by about 0.1 J/m², and made an oxide's far too high.", "The surface stress is rough: in our test on one face of a metal, it went from 0.8 to 1.9 N/m with the mesh and the thickness.", "The moments are sizes, for each element's outermost atoms, however deep those lie. Each is within a sphere whose radius is about 0.4 of its atom's shortest bond, so a change in that bond at the face changes the value by that alone.", "The cut breaks 19.1 Ce–Tl (3.22 to 3.60 Å) and 3.6 Tl–Tl (3.47 to 3.49 Å) bonds per nm², for the two new faces together.", "The slab is bare and stoichiometric. A learned potential (PET-OMat) chose its cut and starting positions, from which r²SCAN relaxed it, with its middle held. A reconstruction may have been missed, and no other thickness was tried.", "The values leave out spin–orbit coupling.", "The remaining notes are on the crystal's structure and ground state.", "r²SCAN leaves the 4f electron of trivalent Ce at the Fermi level, which can make an insulator a metal. A partly filled 4f shell has several states in r²SCAN, and a calculation can end in one that is up to 0.1 eV per atom above the lowest.", "r²SCAN can give a metal moments that are too large, or that the real one lacks, and can choose the wrong order."], "caution": "Some of these results are doubtful; see the notes after them.", "values": {"surface_energy_J_per_m2": 0.78, "work_function_eV": 3.1, "tensile_surface_stress_averaged_over_directions_N_per_m": 0.9, "outer_atoms_move_out_from_slab_middle_A": {"Ce": -0.13}, "moment_within_spheres_of_topmost_atoms_μB": {"Ce": 1.23}, "their_moment_within_spheres_in_the_crystal_μB": {"Ce": 1.07}}, "structure": {"cell": {"a": 10.436, "b": 8.433, "c": 10.64}, "sites": [["Ce", "4c", 0, 0.1224, 0.25], ["Ce", "8e", 0.2957, 0, 0], ["Tl", "4c", 0, 0.5055, 0.25], ["Tl", "8f", 0, 0.1973, 0.5464], ["Tl", "8g", 0.2159, 0.7864, 0.25]], "relaxed_in": "r²SCAN", "starting_structure": "a calculated one from the Open Quantum Materials Database", "slab": {"atoms": 32, "thickness_A": 11.2, "surface_cell": {"a": 6.71, "b": 12.58, "gamma": 83.6}}}, "ground_state": {"method": "r²SCAN", "program": "dft", "energy_above_hull_meV_per_atom": 0, "magnetic_order": "antiferromagnetic", "kind_of_order_is_decided_in_this_method": false}, "notes_on_the_results": {"notes": ["Those differ slightly, which adds to the error of any difference between the runs, and can by itself fail a check.", "Another cut of this face gives 0.8 J/m².", "The remaining notes are on the crystal's structure and ground state.", "The magnetic order is undecided, since the lowest states are too close to rank with confidence."]}, "run_times": {"this_property": ["The learned potential PET-OMat, first guess at the structure, which DFT may not use (16 atoms): 8 s on 4 vCPUs (AMD EPYC).", "The learned potential PET-OMat, screening and relaxations of candidate slabs, 3 runs (at most 96 atoms): from 2.0 min (1 face) to 15 min (13 faces) on 16 vCPUs (AMD EPYC), summing to 20 min.", "r²SCAN relaxation in a fixed cell, 6 runs (spin-polarised, cell with vacuum): from 4.5 min (16 atoms, 36 k-points, 7 steps) to 15 min (16 atoms, 36 k-points, 11 steps) on 16 vCPUs, summing to 65 min.", "r²SCAN single point, 8 runs (spin-polarised): from 6.0 min (16 atoms, 81 k-points, cell with vacuum) to 19 min (16 atoms, 540 k-points) on 16 vCPUs, summing to 97 min.", "r²SCAN single point, with its SCF unconverged (16 atoms, 567 k-points, spin-polarised): 26 min on 16 vCPUs (AMD EPYC).", "r²SCAN single point (16 atoms, 567 k-points, spin-polarised): 42 min on 32 vCPUs (AMD EPYC).", "Together these used 78 vCPU-hours.", "These runs were for 6 cuts of its faces together."]}}